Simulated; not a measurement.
{"formula": "MnMoO4", "space_group": "C2/m", "property": "relaxed structure and ground state", "method": {"name": "BLYP", "program": "dft", "in_general": "The crystal is relaxed with density functional theory in a plane-wave PAW code, using BLYP, a GGA functional, with spin. DFT starts from a learned potential's guess (PET-MAD or PET-OMat) where that lies near the starting structure, and from the starting structure too where the guess goes far. A few collinear magnetic orders are tried wherever a moment survives, and the relaxation keeps the starting symmetry unless such an order lowers it. All this is at 0 K, for perfectly ordered crystals, without zero-point energy, spin–orbit coupling, a Hubbard U or long-range dispersion forces."}, "values": {"volume_Å3_per_atom": 14.92, "density_g_per_cm3": 3.99, "formation_energy_eV_per_atom": -2.034, "band_gap_eV": 1.33, "least_direct_gap_eV": 1.39, "magnetic_order": "antiferromagnetic", "net_spin_moment_μB_per_formula_unit": 0.0, "largest_atomic_spin_moment_μB": 3.99}, "structure": {"cell": {"a": 10.65, "b": 9.691, "c": 7.217, "beta": 105.93}, "sites": [["Mn", "4g", 0, 0.1868, 0], ["Mn", "4i", 0.2075, 0, 0.3655], ["Mo", "4h", 0, 0.253, 0.5], ["Mo", "4i", 0.272, 0, 0.9069], ["O", "4i", 0.1436, 0, 0.0377], ["O", "4i", 0.2041, 0, 0.6518], ["O", "8j", 0.0427, 0.1547, 0.3088], ["O", "8j", 0.1342, 0.3478, 0.0292], ["O", "8j", 0.1383, 0.3563, 0.6052]], "relaxed_in": "BLYP", "starting_structure": "a measured one from the Crystallography Open Database", "before_relaxation": {"space_group": "C2/m", "cell": {"a": 10.469, "b": 9.516, "c": 7.143, "beta": 106.28}, "sites": [["Mn", "4g", 0, 0.183, 0], ["Mn", "4i", 0.2047, 0, 0.3613], ["Mo", "4h", 0, 0.2516, 0.5], ["Mo", "4i", 0.2707, 0, 0.905], ["O", "4i", 0.1413, 0, 0.0365], ["O", "4i", 0.2029, 0, 0.6534], ["O", "8j", 0.0416, 0.1545, 0.3096], ["O", "8j", 0.1355, 0.3496, 0.0302], ["O", "8j", 0.1369, 0.3548, 0.6083]]}}, "measured": ["Measured at an unlisted temperature: a = 10.469 Å, b = 9.516 Å, c = 7.143 Å and β = 106.28° (Abrahams and Reddy, Journal of Chemical Physics 43, 2533, 1965; COD 1527061). The relaxed volume is 4.9% larger. In the measured cell, the relaxed fractional coordinates put every atom within 0.04 Å of its measured place."], "notes_on_the_results": {"notes": ["Relaxed MnMoO₄: space group C2/m, 24 atoms in the primitive cell, 14.92 Å³ per atom, 3.99 g/cm³", "Neighbours: Mn1 and Mn2 have 6 O at 2.08 to 2.34 Å [MnO₆ octahedron, uneven bonds, angles 78 to 99°]. Mo1 and Mo2 have 4 O at 1.77 to 1.86 Å [MoO₄ tetrahedron, angles 105 to 117°]. O1 has 1 Mo at 1.86 Å and 3 Mn (1 at 2.28 and 2 at 2.34 Å). O2, O4 and O5 have 1 Mo at 1.77 to 1.78 Å and 1 Mn at 2.08 to 2.12 Å (Mo–O–Mn 156 to 166°). O3 has 1 Mo at 1.83 Å and 2 Mn at 2.17 and 2.26 Å. The shortest Mn–Mn distance is 3.45 Å and Mn–Mo 3.56 Å.", "Formation energy: −2.034 eV per atom, from α-Mn (space group I-43m, taken as ferrimagnetic, unlike the real metal), bcc Mo (space group Im-3m) and O₂ molecules.", "Magnetism: antiferromagnetic, with no net moment. Spins are parallel out to 5.21 Å, and opposed in all of the Mn2–Mn2 pairs at 5.29 Å and in all of the Mn1–Mn1 pairs at 5.46 Å. The moments within atomic spheres, whose radii are about 0.4 of each atom's shortest bond and so grow with it, are Mn1 ±3.99, Mn2 ±3.97, Mo2 ±0.04, O1 ±0.04, O3 ±0.03 μB.", "This is the lowest state found from 22 collinear starts. On the structure relaxed from parallel spins, rougher runs with fewer k-points give the states these energies in meV per Mn, by the share of pairs that are opposed: this order (none of Mn1–Mn2 at 3.46 Å, none of Mn2–Mn2 at 5.22 Å and all at 5.30 Å), −21; half of Mn1–Mn2 at 3.46 Å, half of Mn2–Mn2 at 5.22 Å and all at 5.30 Å, −20; half of Mn1–Mn2 at 3.46 Å, all of Mn2–Mn2 at 5.22 Å and none at 5.30 Å, −20; all of Mn1–Mn2 at 3.46 Å, none of Mn2–Mn2 at 5.22 Å and all at 5.30 Å, −18.8; parallel, 0. With each relaxed and with the full k-points, this state lies 22 meV per Mn below parallel spins. The list leaves out further states, from −19.5 up.", "Band gap (BLYP): 1.33 eV, indirect. The least direct gap is 1.39 eV. That is in the zone of the magnetic cell, which is twice as large as the crystal's primitive cell and folds its bands."]}, "run_times": {"this_calculation": ["The learned potential PET-OMat, first guess at the structure, which DFT may not use (24 atoms): 8 s on 4 vCPUs (AMD EPYC).", "BLYP single point, 12 runs (spin-polarised): from 15 s (24 atoms, 18 k-points, light settings) to 49 s (24 atoms, 32 k-points) on 4 vCPUs (Intel Xeon), summing to 4.4 min.", "BLYP single point, 19 runs (spin-polarised): from 8 s (48 atoms, 12 k-points, light settings) to 92 s (48 atoms, 60 k-points) on 16 vCPUs, summing to 6.7 min.", "BLYP relaxation, 2 runs (spin-polarised): 23 s (24 atoms, 32 k-points, 7 steps) and 42 s (48 atoms, 16 k-points, 6 steps) on 16 vCPUs (Intel Xeon).", "BLYP single point with band energies, 2 runs (48 atoms, 60 k-points, spin-polarised): 78 s (bands at 21 k-points) and 1.8 min (bands at 51 k-points) on 16 vCPUs (Intel Xeon).", "Together these used 3.2 vCPU-hours."]}}